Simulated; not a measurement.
{"formula": "Sc3NiPd2", "space_group": "P4/mmm", "property": "relaxed structure and formation energy", "method": {"name": "r²SCAN", "program": "dft", "known_error": "On alloys and other crystals with few anions or none in our tests, it missed measured formation enthalpies by 0.05 eV per atom and volumes by 1.5% on average. Its competing phases and elements may have used one too. Put on one zero, their energies agreed within 0.13 meV per atom in nine of ten, but about one magnetic run in fifty ended in another state."}, "notes": ["A learned potential took the relaxation's first steps, and DFT finished it. No distortion of lower symmetry was looked for, except any that an order of spins or orbitals brings, so the crystal may be unstable against one.", "The hull is built from a list of measured and predicted phases of these elements, in the same method. Most of those were relaxed by a learned potential and then loosely by DFT, which in a few left the potential's cell as it was.", "In our tests the cohesive energies of 22 transition metals missed by 0.4 eV per atom on average, and a compound carries its elements' errors in proportion.", "The states at the Fermi level are averaged over about 0.1 eV.", "A label such as Sc1 counts that element's sites, in the structure's order.", "The formation energy is relative to hcp Sc (ferromagnetic in r²SCAN, unlike the real metal; the moments lower that metal by about 40 meV per Sc atom), ferromagnetic fcc Ni and fcc Pd (ferromagnetic in r²SCAN, unlike the real metal; the moments lower that metal by about 10 meV per Pd atom).", "Our list of phases has no other structure of this formula, so none was compared."], "structure": {"cell": {"a": 3.235, "c": 9.816}, "sites": [["Sc", "1a", 0, 0, 0], ["Sc", "2g", 0, 0, 0.3438], ["Ni", "1d", 0.5, 0.5, 0.5], ["Pd", "2h", 0.5, 0.5, 0.1701]], "relaxed_in": "r²SCAN", "before_relaxation": {"source": "a calculated one from the Alexandria database", "space_group": "P4/mmm", "cell": {"a": 3.252, "c": 9.909}, "sites": [["Sc", "1a", 0, 0, 0], ["Sc", "2g", 0, 0, 0.3445], ["Ni", "1d", 0.5, 0.5, 0.5], ["Pd", "2h", 0.5, 0.5, 0.1695]]}}, "values": {"formation_energy_eV_per_atom": -0.756, "energy_above_hull_meV_per_atom": 4, "cohesive_energy_eV_per_atom": 4.91, "band_gap_eV": 0.0, "states_at_fermi_level_per_eV_per_atom": 0.59, "unenhanced_sommerfeld_coefficient_mJ_per_K2_per_mol_of_atoms": 1.4, "density_g_per_cm3": 6.57, "volume_Å3_per_atom": 17.12, "magnetic_order": "none", "dimensions_of_bonding": 3, "is_polar": false, "nearest_neighbours_Å": {"Sc–Ni": 2.75, "Sc–Pd": 2.83}, "neighbours": {"Sc1": "8 Pd at 2.83 Å and 6 Sc (4 at 3.23 and 2 at 3.38 Å)", "Sc2": "4 Ni at 2.75 Å, 4 Pd at 2.85 Å and 6 Sc (1 at 3.07, 4 at 3.23 and 1 at 3.38 Å)", "Ni": "8 Sc at 2.75 Å, 4 Ni at 3.23 Å and 2 Pd at 3.24 Å", "Pd": "8 Sc (4 at 2.83 and 4 at 2.85 Å), 4 Pd at 3.23 Å and 1 Ni at 3.24 Å"}, "lowest_mixture_of_other_formulas": [{"formula": "ScPd", "space_group": "Pm-3m", "share_of_atoms": 0.667, "formation_energy_eV_per_atom": -0.908, "structure_is_from": "the Materials Project"}, {"formula": "ScNi", "space_group": "Pm-3m", "share_of_atoms": 0.333, "formation_energy_eV_per_atom": -0.466, "structure_is_from": "the Materials Project"}], "energy_above_that_mixture_meV_per_atom": 4}, "notes_on_the_results": {"notes": ["The relaxed crystal is itself among the listed phases, one from Alexandria.", "No lower state came from starting with parallel or opposed spins."]}, "run_times": {"relaxation_and_ground_state": ["The learned potential PET-OMat, first guess at the structure, which DFT may not use (6 atoms): 10 s on 4 vCPUs (AMD EPYC).", "r²SCAN single point, 20 runs: from 8 s (6 atoms, 100 k-points, spin-polarised) to 38 s (12 atoms, 200 k-points, spin-polarised, light settings) on 4 vCPUs (AMD EPYC), summing to 5.0 min.", "r²SCAN relaxation (6 atoms, 384 k-points, 5 steps): 17 s on 4 vCPUs (AMD EPYC).", "r²SCAN relaxation (6 atoms, 864 k-points, 6 steps): 11 s on 16 vCPUs (AMD EPYC).", "r²SCAN single point with band energies (6 atoms, 432 k-points, bands at 205 k-points): 18 s on 4 vCPUs (AMD EPYC).", "Together these used 26 vCPU-minutes."]}}